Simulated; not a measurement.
{"formula": "Fe(C4H4N8)(SCN)2·2H2O", "space_group": "P-1", "property": "electronic permittivity and Born charges", "method": {"name": "HSE06 perturbation theory, with the ions held, on the structure from r²SCAN+rVV10", "program": "dft", "known_error": "In our tests of HSE06 on 19 crystals without moments, the electronic permittivity was typically 2% from the measured one, and at worst 35% too low, but no tested crystal was molecular or hydrogen-bonded."}, "notes": ["The indices and the reflectance, at normal incidence, hold well below the gap and above the vibrations, and the polarisability is by Clausius and Mossotti's relation. A single permittivity is a mean over directions, and the single index and the reflectance follow from the mean electronic permittivity. The principal indices are listed lowest first, and the birefringence is their spread.", "Tensors have x along a and y in the plane of a and b, and a Born tensor is that of the atom at its site's listed position, with a row for each direction of the field. An element's sites are numbered in the structure's order.", "The structure's stability wasn't tested in HSE06."], "caution": "Some of these results are doubtful; see the notes after them.", "values": {"electronic_permittivity": 3.48, "refractive_index": 1.87, "principal_refractive_indices": [1.635, 1.908, 2.033], "birefringence": 0.398, "reflectance_below_the_gap": 0.091, "electronic_polarisability_Å3_per_formula_unit": 34.3, "electronic_permittivity_tensor": [[3.42, 0.37, -0.23], [0.37, 3.03, 0.36], [-0.23, 0.36, 4.0]], "born_charges_e": [{"site": "Fe", "mean": 0.3, "tensor": [[0.94, -0.87, 0.78], [-0.69, 0.43, 0.06], [0.27, 0.02, -0.46]]}, {"site": "C1", "mean": 0.57, "tensor": [[0.29, 0.14, 0.11], [0.49, 0.7, 0.47], [0.59, 0.66, 0.72]]}, {"site": "C2", "mean": 0.45, "tensor": [[0.12, -0.19, -0.07], [-0.54, 0.25, 0.47], [-0.59, 0.08, 0.99]]}, {"site": "C3", "mean": 0.75, "tensor": [[1.51, 0.38, -1.18], [0.44, 0.04, -0.33], [-1.23, -0.29, 0.71]]}, {"site": "O", "mean": -1.04, "tensor": [[-1.22, 0.27, -0.24], [0.33, -0.72, 0], [0.15, 0.12, -1.18]]}, {"site": "N1", "mean": -0.83, "tensor": [[-0.2, -0.13, -0.2], [0.17, -0.67, -1.32], [0.32, -0.7, -1.63]]}, {"site": "N2", "mean": 0.5, "tensor": [[-0.06, -0.17, 0.28], [-0.49, 0.41, 0.9], [-0.28, 0.21, 1.16]]}, {"site": "N3", "mean": -0.03, "tensor": [[0.09, 0.21, 0.11], [0.45, 0.01, -0.08], [0.59, 0.09, -0.19]]}, {"site": "N4", "mean": -0.56, "tensor": [[-1.08, -0.05, 0.32], [-0.18, -0.3, 0.05], [0.46, -0.02, -0.31]]}, {"site": "N5", "mean": -0.77, "tensor": [[-0.66, -0.07, -0.02], [-0.11, -0.65, -0.51], [-0.09, -0.46, -1.01]]}, {"site": "H1", "mean": 0.26, "tensor": [[0.28, 0.01, -0.07], [0.02, 0.24, -0.02], [-0.09, -0.01, 0.26]]}, {"site": "H2", "mean": 0.28, "tensor": [[0.35, 0.19, 0.07], [0.15, 0.34, 0], [0, -0.05, 0.14]]}, {"site": "H3", "mean": 0.57, "tensor": [[0.52, 0.07, 0.64], [0.04, 0.32, -0.02], [0.26, 0.01, 0.88]]}, {"site": "H4", "mean": 0.7, "tensor": [[0.96, -0.06, -0.48], [-0.24, 0.34, 0.16], [-0.65, 0.1, 0.79]]}, {"site": "S", "mean": -0.99, "tensor": [[-1.36, -0.18, 0.35], [-0.18, -0.54, 0.2], [0.44, 0.27, -1.09]]}]}, "structure": {"cell": {"a": 5.861, "b": 6.671, "c": 8.668, "alpha": 84.17, "beta": 82.53, "gamma": 70.99}, "sites": [["Fe", "1a", 0, 0, 0], ["C", "2i", 0.0681, 0.7643, 0.7222], ["C", "2i", 0.2396, 0.3575, 0.2497], ["C", "2i", 0.3174, 0.1649, 0.7449], ["O", "2i", 0.3054, 0.7701, 0.041], ["N", "2i", 0.0369, 0.353, 0.3462], ["N", "2i", 0.0559, 0.5608, 0.5139], ["N", "2i", 0.0624, 0.1729, 0.1467], ["N", "2i", 0.1742, 0.1158, 0.835], ["N", "2i", 0.2575, 0.249, 0.1295], ["H", "2i", 0.2295, 0.7998, 0.6717], ["H", "2i", 0.3614, 0.4392, 0.2735], ["H", "2i", 0.3279, 0.764, 0.1518], ["H", "2i", 0.4574, 0.7881, 0.9863], ["S", "2i", 0.4784, 0.7643, 0.3735]], "relaxed_in": "r²SCAN+rVV10", "starting_structure": "a measured one from the Crystallography Open Database"}, "ground_state": {"method": "r²SCAN+rVV10", "program": "dft", "energy_above_hull_meV_per_atom": 336, "magnetic_order": "none", "kind_of_order_is_decided_in_this_method": false}, "notes_on_the_results": {"notes": ["Where the gap without exact exchange is narrow or closed, as it is here, HSE06's electronic permittivity can be far off.", "The remaining notes are on the crystal's structure and ground state.", "Its volume ends 8% smaller than in the measured structure from which it began. The calculation leaves out thermal and zero-point expansion.", "An atom of Fe has a shortest bond of 1.90 Å, against 2.11 in the starting structure. So it may have ended in a lower spin state than the real crystal's, and then the structure, moments and gap aren't the real one's.", "With one of its ions in another spin state, the crystal lies about as low, and the real one may be in that state.", "At its size, the gap in r²SCAN+rVV10 is typically 20 to 40% too narrow, by our tests, and can be under half the real one."]}, "run_times": {"this_property": ["HSE06 single point (29 atoms, 32 k-points): 34 s on 16 vCPUs (Intel Xeon).", "HSE06 DFPT permittivity and Born charges with their ground state (29 atoms, 32 k-points, further k-points of its own for the field's response): 3.4 min on 32 vCPUs (Intel Xeon).", "Together these used 2.0 vCPU-hours."]}}